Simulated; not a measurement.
{"formula": "Mg2Cr2O7", "space_group": "P-1", "property": "electronic permittivity and Born charges", "method": {"name": "HSE06 perturbation theory, with the ions held, on the structure from r²SCAN+U (U = 1 eV on Cr), in its magnetic order", "program": "dft", "known_error": "In our tests of HSE06 on 15 magnetic insulators, beside four in which it gave no value or didn't finish, the electronic permittivity was typically 6% from the measured one, and no crystal's mean error was much over 10%, except in two compounds of Eu, whose values were 20 and 51% too high."}, "notes": ["The indices and the reflectance, at normal incidence, hold well below the gap and above the vibrations, and the polarisability is by Clausius and Mossotti's relation. A single permittivity is a mean over directions, and the single index and the reflectance follow from the mean electronic permittivity. The principal indices are listed lowest first, and the birefringence is their spread.", "Tensors have x along a and y in the plane of a and b, and a Born tensor is that of the atom at its site's listed position, with a row for each direction of the field. An element's sites are numbered in the structure's order.", "The structure's stability wasn't tested in HSE06.", "The remaining notes are on the crystal's structure and ground state.", "r²SCAN+U can choose the wrong magnetic order, or give one to a crystal that really has none."], "caution": "Some of these results are doubtful; see the notes after them.", "values": {"electronic_permittivity": 3.82, "refractive_index": 1.95, "principal_refractive_indices": [1.913, 1.924, 2.021], "birefringence": 0.108, "reflectance_below_the_gap": 0.104, "electronic_polarisability_Å3_per_formula_unit": 15.1, "electronic_permittivity_tensor": [[3.69, -0.03, -0.09], [-0.03, 3.79, 0.16], [-0.09, 0.16, 3.97]], "born_charges_e": [{"site": "Mg1", "mean": 2.41, "tensor": [[2.71, -0.01, -0.09], [-0.15, 2.48, -0.31], [0.17, -0.28, 2.03]]}, {"site": "Mg2", "mean": 2.58, "tensor": [[2.76, 0.26, 0.19], [0.36, 2.4, -0.37], [0.03, 0.09, 2.58]]}, {"site": "Cr1", "mean": 3.28, "tensor": [[2.77, 0.17, -0.02], [0.09, 3.32, 0.52], [0.33, -0.08, 3.74]]}, {"site": "Cr2", "mean": 3.55, "tensor": [[3.35, 0.04, -0.19], [-0.03, 3.61, 0.14], [-0.31, 0.28, 3.69]]}, {"site": "O1", "mean": -1.88, "tensor": [[-1.66, 0.59, -0.36], [0.75, -1.89, 0.4], [-0.47, 0.62, -2.08]]}, {"site": "O2", "mean": -1.84, "tensor": [[-1.52, -0.89, 0.41], [-0.78, -2.68, 0.48], [0.38, 0.29, -1.32]]}, {"site": "O3", "mean": -1.81, "tensor": [[-2.63, -0.92, 1.04], [-0.64, -1.1, 0.42], [1.33, 0.6, -1.7]]}, {"site": "O4", "mean": -1.77, "tensor": [[-1.52, -0.65, -0.77], [-0.99, -1.8, -0.84], [-1.2, -0.94, -1.97]]}, {"site": "O5", "mean": -1.88, "tensor": [[-2.3, -0.13, -0.29], [-0.26, -1.27, -0.77], [-0.48, -0.54, -2.06]]}, {"site": "O6", "mean": -1.1, "tensor": [[-0.61, 0.43, -0.61], [0.46, -1.19, 1.07], [-0.54, 0.86, -1.49]]}, {"site": "O7", "mean": -1.55, "tensor": [[-1.35, 1.11, 0.68], [1.18, -1.88, -0.74], [0.76, -0.88, -1.42]]}]}, "structure": {"cell": {"a": 4.9, "b": 5.409, "c": 10.525, "alpha": 103.39, "beta": 101.01, "gamma": 97.87}, "sites": [["Mg", "2i", 0.0089, 0.2836, 0.0814], ["Mg", "2i", 0.0768, 0.2927, 0.588], ["Cr", "2i", 0.3403, 0.3202, 0.8789], ["Cr", "2i", 0.4654, 0.1408, 0.3544], ["O", "2i", 0.1149, 0.4623, 0.7774], ["O", "2i", 0.1725, 0.0724, 0.9269], ["O", "2i", 0.2089, 0.064, 0.4316], ["O", "2i", 0.2678, 0.6325, 0.5418], ["O", "2i", 0.2874, 0.5657, 0.0378], ["O", "2i", 0.3408, 0.2512, 0.2331], ["O", "2i", 0.4098, 0.1219, 0.7049]], "relaxed_in": "r²SCAN+U (U = 1 eV on Cr)", "starting_structure": "a guess, made by putting other elements into another crystal's structure, and relaxing or resizing it with learned potentials"}, "ground_state": {"method": "r²SCAN+U", "program": "dft", "energy_above_hull_meV_per_atom": 47, "magnetic_order": "ferromagnetic", "kind_of_order_is_decided_in_this_method": false}, "notes_on_the_results": {"notes": ["Where the gap without exact exchange is narrow or closed, as it is here, HSE06's electronic permittivity can be far off.", "The remaining notes are on the crystal's structure and ground state.", "The magnetic order is undecided, since the lowest states are too close to rank with confidence.", "The gap depends on the order: in r²SCAN+U and on the same k-points, another state, with opposed spins and no net moment, has a gap that is 0.06 eV wider.", "In our tests on oxides of tetravalent or pentavalent Cr, so narrow a gap in r²SCAN with a U was typically a quarter of HSE06's. So it may be several times too narrow, though the only one that we could set against measurement was too wide."]}, "run_times": {"this_property": ["HSE06 single point (22 atoms, 32 k-points, spin-polarised): 4.7 min on 16 vCPUs (AMD EPYC).", "HSE06 DFPT permittivity and Born charges with their ground state (22 atoms, 32 k-points, further k-points of its own for the field's response, spin-polarised): 16 min on 32 vCPUs (Intel Xeon).", "Together these used 9.9 vCPU-hours."]}}